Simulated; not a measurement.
{"formula": "Rb4LiZn3F12", "space_group": "Im-3m", "property": "magnetic ground state among collinear orders", "method": {"name": "r²SCAN", "program": "dft", "known_error": "On oxides and halides that come out as metals without a U in our tests, it told rightly whether a magnet has a net moment or is an antiferromagnet in 25 of 44, and gave moments to 32 of 38 that have no magnetic order. Its competing phases and elements may have used any of our builds. Put on one zero, their energies agreed within 0.13 meV per atom in nine of ten, but about one magnetic run in fifty ended in another state."}, "notes": ["The moments are spins alone, and a site's is that within a sphere whose radius is about 0.4 of its atom's shortest bond.", "A label such as F1 counts that element's sites, in the structure's order.", "Without a U, r²SCAN can turn an insulating oxide or halide with moments into a metal.", "r²SCAN can give a metal moments that are too large, or that the real one lacks, and can choose the wrong order."], "caution": "Some of these results are doubtful; see the notes after them.", "structure": {"cell": {"a": 8.199}, "sites": [["Rb", "8c", 0.25, 0.25, 0.25], ["Li", "2a", 0, 0, 0], ["Zn", "6b", 0, 0.5, 0.5], ["F", "12d", 0.25, 0, 0.5], ["F", "12e", 0.2637, 0, 0]], "relaxed_in": "r²SCAN", "starting_structure": "a calculated one from the Alexandria database"}, "values": {"magnetic_order": "ferromagnetic", "kind_of_order_is_decided_in_this_method": true, "net_moment_μB_per_formula_unit": 1.0, "magnetisation_T": 0.042, "site_moments_μB": {"Zn": 0.12, "F1": 0.05, "F2": 0.06}, "spin_polarisation_at_fermi_level_percent": -99, "whole_band_gap_of_the_insulating_spin_eV": 6.22, "list_of_orders": [{"order": "parallel spins", "energy_meV_per_magnetic_atom": 0}, {"order": "no moments", "energy_meV_per_magnetic_atom": 15.2}]}, "ground_state": {"method": "r²SCAN", "program": "dft", "energy_above_hull_meV_per_atom": 0}, "notes_on_the_results": {"notes": ["By their coarse meshes of k-points, the list's energies can be several meV off.", "The polarisation is averaged over about 0.1 eV, and is negative since it favours the minority spin.", "The pairs that F bridges at over 140° are Zn–F–Zn at 4.10 Å (180°).", "This is the lowest state found from five collinear starts. The list's distances and energies, per Zn, are from rougher runs with fewer k-points, on the structure relaxed from parallel spins. With the full k-points, and relaxed only where that promised a gain, the best other state lies 17.5 meV per Zn higher.", "The ground state's Fermi level lies about 0.2 eV below a gap of about 5.8 eV, with 1 hole between them for every 20 atoms. A functional without exact exchange, or a high symmetry, can spread out a carrier that the real crystal traps. It is a half-metal, with its gap in the majority spin."]}}